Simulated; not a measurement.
{"formula": "Y3ZnC", "space_group": "Pnma", "property": "optical response and colour of a metal", "method": {"name": "r²SCAN", "program": "dft", "known_error": "In our tests on 21 metals, its reflectance near 633 nm missed the measured one by 4 percentage points in the median, but by 19 to 28 in copper, TiN and AuAl₂, and in an earlier test by 38 in VN."}, "notes": ["The spectrum is that of independent particles, without local fields or spin–orbit coupling. The free electrons' damping isn't calculated, but taken as 0.1 eV. The transitions between bands are smeared by 0.1 eV, and their lifetimes, which would smooth peaks and dips, are left out.", "A reflectance is a flat surface's at normal incidence, and the colour is that of its mirror reflection in daylight. They and ε are means over polarisations. The film is free-standing and has that mean ε, and the sunlight is AM1.5G. The sphere is far smaller than the wavelength, and a value for a range is a mean over photon energy. The dip is the lowest clear local minimum from 390 to 750 nm, and its place is only rough.", "The lowest plasmon is taken as the first energy at which ε₁ rises through zero with an ε₂ under 2, or under 5 if that zero is sharp. The strongest peak of energy loss can lie far higher. Over 8 eV ε₁ often grazes zero, so the plasmon can be many eV wide, and another zero could have counted. Its energy hasn't been tested against measurement."], "values": {"unscreened_plasma_energy_of_free_electrons_eV": 1.87, "least_unscreened_plasma_energy_over_polarisations_eV": 1.38, "polarisation_of_plasmon_and_onset": "along a", "lowest_plasmon_eV": 13.31, "interband_onset_eV": null, "reflectance_percent": {"450 nm": 42, "550 nm": 47, "633 nm": 46, "650 nm": 47}, "permittivity_at_633_nm": {"ε1": 3.0, "ε2": 15}, "dip_in_reflectance": {"wavelength_nm": 460, "reflectance_percent": 42}, "interband_ε2": {"0.5 eV": 30, "0.75 eV": 17, "1 eV": 17, "1.25 eV": 21, "1.5 eV": 18, "2 eV": 15, "3 eV": 11, "5 eV": 5.1}, "colour_CIELAB": {"L*": 74, "a*": -2, "b*": 3, "C*": 3}, "sunlight_absorbed_by_an_opaque_piece_percent": 53, "daylight_through_a_10_nm_film_percent": 30, "width_of_hyperbolic_range_eV": 0.0, "absorption_of_a_small_sphere_in_water_um2_per_um3": {"400 to 700 nm": 18, "700 to 1350 nm": 5.8}, "mean_interband_ε2_from_800_to_2500_nm": 19}, "structure": {"cell": {"a": 6.968, "b": 9.627, "c": 6.772}, "sites": [["Y", "4c", 0.0129, 0.25, 0.0878], ["Y", "8d", 0.225, 0.0427, 0.7215], ["Zn", "4c", 0.465, 0.25, 0.9844], ["C", "4a", 0, 0, 0]], "relaxed_in": "r²SCAN", "starting_structure": "a calculated one from the Alexandria database"}, "ground_state": {"method": "r²SCAN", "program": "dft", "energy_above_hull_meV_per_atom": 13, "magnetic_order": "none"}, "notes_on_the_results": {"notes": ["The free electrons' plasma energy is 1.87 eV (2.2 along a, 1.9 along b and 1.4 along c). The plasmon is given for light polarised along a, where the crystal conducts best. That polarisation's ε₁ first rises through zero at 0.71 eV, but with an ε₂ of 14 that is too damped to count as a plasmon. The lowest zero that is sharp, or has little loss, is the plasmon at 13.31 eV.", "Up to 8 eV, the mean ε₂ of the transitions between bands has a local peak of 21 at 1.3 eV. For light polarised along a, the ε₂ of the transitions between bands is already over 1 at 0.3 eV, the lowest energy that is looked at, so no onset is given. A clear window, in which it stays under 1 just above the plasmon, is looked for only where the plasmon lies under 5 eV.", "At 633 nm, depending on the polarisation, it reflects 42% along a, 46% along b and 50% along c, a contrast of 8 points.", "The absorption of a small sphere of it in water has no strong, clear peak between 0.5 and 5 eV, but rises to 68 μm² per μm³ by 5 eV. The sphere's plasmon needs ε₁ near −3.5 and a small ε₂.", "From 3.80 eV to 4.61 eV, ε₁ is negative for one polarisation and positive for another, and that is the widest of several such stretches. But to count as hyperbolic it has to be larger in size than ε₂ in both, and no such range is 0.05 eV wide. Within that stretch it comes nearest at 4.00 eV, where ε is 0.33 + 6.3i along a, 0.69 + 5.9i along b and −0.79 + 6.3i along c."]}, "run_times": {"this_property": ["r²SCAN single point with independent-particle optics (20 atoms, 150 k-points, 75-point k-mesh for the optics, 287 bands, k·p interpolation between the k-points): 70 s on 16 vCPUs (AMD EPYC)."]}}